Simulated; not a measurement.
{"formula": "Sr(NO2)2·H2O", "space_group": "P2_1", "property": "surface energy and band edges", "of": {"face": "(0 1 0)", "terminations": ["H, with O (out of SrO) at 0.21 Å, N (out of NH) at 0.40 Å, OH at 0.86 Å, half a plane of O at 1.51 Å, N at 1.90 Å, O at 2.15 Å, Sr (out of SrO) at 2.74 Å and O at 2.91 Å beneath it as cut", "O (out of SrO), with N at 0.14 Å, half a plane of O at 1.29 Å, H (out of NH) at 2.38 Å, Sr (out of SrO) at 2.46 Å, O at 2.63 Å and O at 2.82 Å beneath it as cut"]}, "method": {"name": "r²SCAN on a slab", "program": "dft"}, "notes": ["The cut isn't flat, but goes round some atoms.", "The slab's two sides differ, so its energy and stress are their means, and any pair of numbers is in the order of the terminations.", "The slab is bare and stoichiometric. A learned potential (PET-OMat) chose its cut.", "The remaining notes are on the crystal's structure and ground state.", "The gap in r²SCAN is typically 20 to 30% too narrow, by our tests."], "caution": "Some of these results are doubtful; see the notes after them.", "structure": {"cell": {"a": 4.488, "b": 8.905, "c": 12.54, "beta": 99.05}, "sites": [["Sr", "2a", 0.0706, 0, 0.4301], ["Sr", "2a", 0.1216, 0.7769, 0.0786], ["N", "2a", -0.0054, 0.6831, 0.8099], ["N", "2a", 0.422, 0.3786, 0.7653], ["N", "2a", 0.4719, 0.0145, 0.0027], ["N", "2a", 0.4735, 0.7614, 0.4828], ["H", "2a", 0.0896, 0.5695, 0.2823], ["H", "2a", 0.151, 0.8845, 0.672], ["H", "2a", 0.1525, 0.4698, 0.1905], ["H", "2a", 0.3999, 0.0093, 0.6843], ["O", "2a", 0.0017, 0.7113, 0.7122], ["O", "2a", 0.0293, 0.7962, 0.8705], ["O", "2a", 0.1455, 0.3467, 0.7573], ["O", "2a", 0.205, 0.9815, 0.6427], ["O", "2a", 0.2251, 0.5622, 0.2286], ["O", "2a", 0.246, 0.2766, 0.5094], ["O", "2a", 0.2526, 0.4932, 0.9955], ["O", "2a", 0.3797, 0.1393, 0.9633], ["O", "2a", 0.3914, 0.6323, 0.5054], ["O", "2a", 0.4873, 0.4603, 0.6919]], "relaxed_in": "r²SCAN", "starting_structure": "a calculated one from the Materials Project", "slab": {"atoms": 120, "thickness_A": 26.7, "surface_cell": {"a": 4.49, "b": 12.54, "gamma": 81.0}}}, "values": {"mean_surface_energy_J_per_m2": null, "ionisation_energy_eV": null, "electron_affinity_eV": null}, "ground_state": {"method": "r²SCAN", "program": "dft", "energy_above_hull_meV_per_atom": 103, "magnetic_order": "none"}, "notes_on_the_results": {"notes": ["As cut, the slab has an electric field inside, from a polar cut or from charge that passes between its sides, and it wasn't relaxed. Another termination of this face needn't have one. Such a field tilts a slab's levels, and makes its energy depend on its thickness. So its figures are unreliable, and none is given as a value.", "The cut breaks 5.4 Sr–O (2.58 to 2.63 Å) and 3.6 Sr–N (2.80 to 2.89 Å) bonds per nm², besides 5.4 H···O (1.86 to 1.92 Å) hydrogen bonds, for the two new faces together."], "on_the_method": {"known_error": "None applies, since it gives no value."}}, "run_times": {"this_property": ["The learned potential PET-OMat, first guess at the structure, which DFT may not use (40 atoms): 22 s on 4 vCPUs (AMD EPYC).", "The learned potential PET-OMat, screening and relaxations of candidate slabs, 5 runs (at most 128 atoms): from 3.2 min (1 face) to 23 min (13 faces) on 16 vCPUs, summing to 43 min.", "r²SCAN relaxation in a fixed cell, 5 runs (cell with vacuum): from 37 s (40 atoms, 8 k-points, 14 steps) to 3.5 min (200 atoms, 4 k-points, 8 steps) on 16 vCPUs, summing to 9.9 min.", "r²SCAN single point, 12 runs: from 8 s (40 atoms, 30 k-points) to 1.9 min (200 atoms, 6 k-points, cell with vacuum) on 16 vCPUs (AMD EPYC), summing to 9.2 min.", "r²SCAN single point with band energies, 2 runs (200 atoms, 6 k-points, bands at 14 k-points, cell with vacuum): 3.4 to 4.1 min each on 16 vCPUs (AMD EPYC).", "r²SCAN single point with band energies, 2 runs (40 atoms, 20 k-points, bands at 1 k-point): 31 s each on 4 vCPUs (AMD EPYC).", "HSE06 single point with band energies (40 atoms, 20 k-points, bands at 2 k-points): 61 s on 16 vCPUs (AMD EPYC).", "HSE06 single point (120 atoms, 2 k-points, cell with vacuum): 1.9 min on 16 vCPUs (AMD EPYC).", "Together these used 19 vCPU-hours.", "These runs were for 5 cuts of its faces together."]}}